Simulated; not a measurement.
{"formula": "Pd4Cu4Zn", "space_group": "I4/mmm", "property": "relaxed structure and formation energy", "method": {"name": "r²SCAN", "program": "dft", "known_error": "On alloys and other crystals with few anions or none in our tests, it missed measured formation enthalpies by 0.05 eV per atom and volumes by 1.5% on average. Its competing phases and elements may have used any of our builds. Put on one zero, their energies agreed within 0.13 meV per atom in nine of ten, but about one magnetic run in fifty ended in another state."}, "notes": ["A learned potential took the relaxation's first steps, and DFT finished it. No distortion of lower symmetry was looked for, except any that an order of spins or orbitals brings, so the crystal may be unstable against one.", "The hull is built from a list of measured and predicted phases of these elements, in the same method. Most of those were relaxed by a learned potential and then loosely by DFT, which in a few left the potential's cell as it was.", "In our tests the cohesive energies of 22 transition metals missed by 0.4 eV per atom on average, and a compound carries its elements' errors in proportion.", "The states at the Fermi level are averaged over about 0.1 eV.", "The formation energy is relative to fcc Pd (ferromagnetic in r²SCAN, unlike the real metal; the moments lower that metal by about 10 meV per Pd atom), fcc Cu and hcp Zn.", "Our list of phases has no other structure of this formula, so none was compared."], "values": {"formation_energy_eV_per_atom": -0.205, "energy_above_hull_meV_per_atom": 56, "cohesive_energy_eV_per_atom": 3.92, "band_gap_eV": 0.0, "states_at_fermi_level_per_eV_per_atom": 0.31, "unenhanced_sommerfeld_coefficient_mJ_per_K2_per_mol_of_atoms": 0.73, "density_g_per_cm3": 10.4, "volume_Å3_per_atom": 13.22, "magnetic_order": "none", "dimensions_of_bonding": 3, "is_polar": false, "nearest_neighbours_Å": {"Pd–Zn": 2.51, "Cu–Cu": 2.58}, "neighbours": {"Pd": "1 Zn at 2.51 Å, 6 Cu at 2.63 Å and 5 Pd (4 at 2.78 and 1 at 2.81 Å) [cuboctahedron]", "Cu": "4 Cu (2 at 2.58 and 2 at 2.71 Å), 6 Pd at 2.63 Å and 2 Zn at 2.66 Å [cuboctahedron]", "Zn": "4 Pd at 2.51 Å and 8 Cu at 2.66 Å [cuboctahedron]"}, "shortest_distances_of_other_pairs_Å": {"Zn–Zn": 3.88}, "lowest_mixture_of_other_formulas": [{"formula": "Pd4Cu3Zn", "space_group": "I4/mmm", "share_of_atoms": 0.444, "formation_energy_eV_per_atom": -0.286, "structure_is_from": "Alexandria"}, {"formula": "Pd3Cu2Zn", "space_group": "P-3m1", "share_of_atoms": 0.333, "formation_energy_eV_per_atom": -0.336, "structure_is_by_analogy": true}, {"formula": "PdCu3", "space_group": "P4/mmm", "share_of_atoms": 0.222, "formation_energy_eV_per_atom": -0.102, "structure_is_from": "the Materials Project"}], "energy_above_that_mixture_meV_per_atom": 56}, "structure": {"cell": {"a": 7.838, "c": 3.875}, "sites": [["Pd", "8i", 0.3206, 0, 0], ["Cu", "8h", 0.3353, 0.3353, 0], ["Zn", "2a", 0, 0, 0]], "relaxed_in": "r²SCAN", "before_relaxation": {"source": "a calculated one from the Alexandria database", "space_group": "I4/mmm", "cell": {"a": 7.951, "c": 3.914}, "sites": [["Pd", "8i", 0.3217, 0, 0], ["Cu", "8h", 0.3353, 0.3353, 0], ["Zn", "2a", 0, 0, 0]]}}, "notes_on_the_results": {"notes": ["No lower state came from starting with parallel spins."]}, "run_times": {"relaxation_and_ground_state": ["The learned potential PET-MAD, first guess at the structure, which DFT may not use (9 atoms): 12 s on 4 vCPUs (AMD EPYC).", "r²SCAN single point, 5 runs (9 atoms): from 8 s (81 k-points, spin-polarised) to 22 s (1,029 k-points) on 4 vCPUs (Intel Xeon), summing to 63 s.", "r²SCAN relaxation (9 atoms, 320 k-points, 5 steps): 15 s on 4 vCPUs (Intel Xeon).", "r²SCAN single point with band energies (9 atoms, 360 k-points, bands at 229 k-points): 9 s on 16 vCPUs (AMD EPYC).", "Together these used 8.4 vCPU-minutes."]}}